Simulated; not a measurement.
{"formula": "MgNi6As3P", "space_group": "P-6m2", "property": "optical response and colour of a metal", "method": {"name": "r²SCAN", "program": "dft", "known_error": "In our tests on 21 metals, its reflectance near 633 nm missed the measured one by 4 percentage points in the median, but by 19 to 28 in copper, TiN and AuAl₂, and in an earlier test by 38 in VN."}, "notes": ["The spectrum is that of independent particles, without local fields or spin–orbit coupling. The free electrons' damping isn't calculated, but taken as 0.1 eV. The transitions between bands are smeared by 0.1 eV, and their lifetimes, which would smooth peaks and dips, are left out.", "A reflectance is a flat surface's at normal incidence, and the colour is that of its mirror reflection in daylight. They and ε are means over polarisations. The film is free-standing and has that mean ε, and the sunlight is AM1.5G. The sphere is far smaller than the wavelength, and a value for a range is a mean over photon energy.", "The lowest plasmon is taken as the first energy at which ε₁ rises through zero with an ε₂ under 2, or under 5 if that zero is sharp. The strongest peak of energy loss can lie far higher. Over 8 eV ε₁ often grazes zero, so the plasmon can be many eV wide, and another zero could have counted. Its energy hasn't been tested against measurement."], "values": {"unscreened_plasma_energy_of_free_electrons_eV": 3.51, "least_unscreened_plasma_energy_over_polarisations_eV": 3.11, "polarisation_of_plasmon_and_onset": "along c", "lowest_plasmon_eV": 19.47, "interband_onset_eV": null, "reflectance_percent": {"450 nm": 42, "550 nm": 44, "633 nm": 49, "650 nm": 50}, "permittivity_at_633_nm": {"ε1": -0.82, "ε2": 14}, "interband_ε2": {"0.5 eV": 98, "0.75 eV": 65, "1 eV": 41, "1.25 eV": 22, "1.5 eV": 17, "2 eV": 14, "3 eV": 12, "5 eV": 8.2}, "plasmonic_quality_−ε1/ε2_at_633_nm": 0.06, "colour_CIELAB": {"L*": 73, "a*": 3, "b*": 4, "C*": 5}, "sunlight_absorbed_by_an_opaque_piece_percent": 43, "daylight_through_a_10_nm_film_percent": 33, "width_of_hyperbolic_range_eV": 0.0, "absorption_of_a_small_sphere_in_water_um2_per_um3": {"400 to 700 nm": 18, "700 to 1350 nm": 6.8}, "mean_interband_ε2_from_800_to_2500_nm": 45}, "structure": {"cell": {"a": 6.814, "c": 3.523}, "sites": [["Mg", "1a", 0, 0, 0], ["Ni", "3j", 0.532, 0.468, 0], ["Ni", "3k", 0.2058, 0.7942, 0.5], ["As", "3k", 0.8181, 0.1819, 0.5], ["P", "1c", "1/3", "2/3", 0]], "relaxed_in": "r²SCAN", "starting_structure": "a calculated one from the Open Quantum Materials Database"}, "ground_state": {"method": "r²SCAN", "program": "dft", "energy_above_hull_meV_per_atom": 58, "magnetic_order": "none"}, "notes_on_the_results": {"notes": ["The free electrons' plasma energy is 3.51 eV (3.1 across c and 4.2 along c). The plasmon is given for light polarised along c, where the crystal conducts best. That polarisation's ε₁ first rises through zero at 1.59 eV, but with an ε₂ of 11 that is too damped to count as a plasmon. The lowest zero that is sharp, or has little loss, is the plasmon at 19.47 eV.", "Up to 8 eV, the mean ε₂ of the transitions between bands has a local peak of 98 at 0.5 eV. For light polarised along c, the ε₂ of the transitions between bands is already over 1 at 0.3 eV, the lowest energy that is looked at, so no onset is given. A clear window, in which it stays under 1 just above the plasmon, is looked for only where the plasmon lies under 5 eV.", "At 633 nm, by axis, ε is −3.2 + 15i across c and 3.9 + 12i along c. Depending on the polarisation, it reflects 54% across c and 41% along c, a contrast of 13 points.", "The absorption of a small sphere of it in water has no strong, clear peak between 0.5 and 5 eV, but rises to 59 μm² per μm³ by 5 eV. The sphere's plasmon needs ε₁ near −3.5 and a small ε₂.", "From 3.62 eV to 4.83 eV, ε₁ is negative for one polarisation and positive for another, and that is the widest of several such stretches. But to count as hyperbolic it has to be larger in size than ε₂ in both, and no such range is 0.05 eV wide. Within that stretch it comes nearest at 4.19 eV, where ε is −2.2 + 9.7i across c and 2.4 + 10i along c."]}, "run_times": {"this_property": ["r²SCAN single point with independent-particle optics (11 atoms, 588 k-points, 162 bands, k·p interpolation between the k-points): 2.3 min on 4 vCPUs (AMD EPYC)."]}}